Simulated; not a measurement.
{"material": "amorphous SiO₂/largely crystalline HfO₂ with an oxide layer of 75% Zr and 25% Ce", "family": "dipole layers between amorphous silica and largely crystalline hafnia", "design": {"dopant": "Ce", "codopant": "Zr", "share": 75}, "added_cations_1e14_per_cm2": {"Ce": 1.81, "Zr": 5.44}, "method": "Learned potentials made this structure. NEP89 quenched the two films, and PET-MAD relaxed them, and then, with every mass set to 25 u, melted the middle of the stack at 5000 K, held it at 3200 K for 4.5 ps, cooled it to 1400 K in 9 ps and then to 100 K, and relaxed it. r²SCAN at 500 eV (PAW, Γ point, dipole correction) then relaxed it for up to 12 steps, towards 0.12 eV/Å. Atoms tagged 0 stayed where the potentials put them, and those tagged 2 moved as one body. The undoped stacks' and crystalline oxides' values were calculated beforehand in the DFT code, with the same PAW files. A threshold shift is the vacuum step of a blank, which is the same stack with a layer of HfO₂, less this stack's.", "check_against_measurements": "This method missed its check: for six elements, differences between mean shifts were 0.32 V off, where 0.25 was allowed and predicting no change gives 0.44. That supports a large change's direction, and not its size. The other quantities are unchecked. No measured shift was compared for Ce. No measured shift was compared for Zr.", "limits": "There is no silicon channel, gate metal or fixed charge, and the layer was put at the interface by hand. The potentials have no explicit long-range electrostatics. PET-MAD's energies favour large dipoles more than r²SCAN's do, so it probably exaggerates differences between layers. The slab's free faces can set its gap. The melt's height is fixed by an assumed volume for each oxide, which the added thickness mostly repeats.", "note": "This is one small glass. Its step scatters from glass to glass by 0.6 to 1.2 V, depending on the layer, so only the mean of many is a prediction. A state's shares are as the DFT code divides it among the atoms, and another division would give other shares.", "zero_of_the_shifts": "The blank only adds HfO₂ to HfO₂, which should shift nothing, yet its vacuum step lies 0.26 ± 0.05 V from that of the stack with no layer, for an unknown cause. So the zero of these shifts is unsure by about that much, and those from the blank were mostly more negative than the measured ones.", "threshold_shift_of_all_cells_V": {"mean": -0.289, "standard_error": 0.06, "cells": 124, "mean_from_the_stack_with_no_layer": -0.02}, "r2SCAN": {"vacuum_step_hafnia_less_silica_eV": -0.941, "slab_gap_eV": 1.869, "highest_filled_state_shares": {"Si": 0.0, "O": 0.94, "Hf": 0.05, "Zr": 0.0, "Ce": 0.01}, "lowest_empty_state_shares": {"Si": 0.0, "O": 0.04, "Hf": 0.0, "Zr": 0.0, "Ce": 0.96}, "threshold_shift_V": -0.532, "largest_force_left_eV_per_angstrom": 0.104, "dopants": {"Ce": {"effective_coordination_number": 5.09, "oxygen_bond_angstrom": 2.216, "share_of_its_oxygens_on_Si": 0.08, "share_of_its_oxygens_on_Hf": 0.77}, "Zr": {"effective_coordination_number": 4.74, "oxygen_bond_angstrom": 2.029, "share_of_its_oxygens_on_Si": 0.32, "share_of_its_oxygens_on_Hf": 0.56}}, "Si_O_Si_bridges": 44, "oxygens_on_one_Si": 8, "O_O_bonds": 0}, "structure_from_the_learned_potentials": {"cell_angstrom": [10.5, 10.5, 29.0], "elements": "Si Si O O O O O Si O O Si O O O Si O O O Si O O Si Si O O O O Si O O O O Si O Si O Si O Si O O O O O Si O Si Si Si O O Si Si O O O O O O Si O O O O O Si O Si Si O Si O O O O Hf O Hf Hf Hf O O O O O O Hf Hf Hf O O O Hf Hf Hf O O O O O Hf O O O O Hf Hf O O Hf O Hf O O O Hf Hf O O O Hf Hf O O Hf O Hf Hf O Hf O Hf O O O O O O O O O O O O O O O Zr O Ce O O O Zr O Zr O O Zr Ce Zr O O Zr O O O O", "tags": "000111010100000011001001000110110001111011011111100000000101101100010110222122122112112112122112112122221111222212121212121111222122111111112222111111111111111111111111", "positions_angstrom": [[7.484, 8.54, 6.056], [7.099, 0.85, 6.045], [1.597, 6.34, 5.714], [5.375, 0.447, 11.822], [9.427, 0.794, 14.255], [8.115, 0.287, 11.404], [4.735, 9.194, 8.723], [1.739, 9.351, 11.372], [6.748, 2.186, 5.178], [9.804, 2.532, 11.258], [2.865, 2.581, 6.181], [6.34, 3.605, 7.289], [8.898, 7.745, 6.103], [1.711, 3.65, 5.745], [1.023, 4.974, 6.356], [5.766, 0.5, 6.945], [1.099, 3.238, 13.408], [8.568, 3.71, 14.054], [5.43, 6.338, 5.82], [4.28, 2.982, 5.541], [6.562, 2.518, 10.886], [6.027, 9.98, 8.195], [9.657, 0.68, 7.875], [9.976, 4.587, 9.632], [5.428, 6.012, 7.435], [2.886, 7.628, 7.671], [1.308, 4.886, 7.958], [2.472, 2.63, 13.953], [1.37, 6.291, 10.271], [9.919, 5.189, 6.164], [6.568, 0.336, 9.422], [1.297, 9.32, 15.596], [6.574, 5.019, 8.072], [10.076, 2.051, 8.669], [5.82, 3.424, 5.748], [1.613, 3.051, 9.987], [6.67, 0.899, 10.916], [5.414, 4.648, 11.989], [1.298, 6.425, 11.886], [6.456, 7.503, 5.39], [3.459, 1.242, 10.178], [10.257, 6.224, 12.338], [7.07, 8.876, 7.604], [1.591, 8.016, 12.294], [5.676, 3.865, 10.619], [6.535, 4.83, 9.651], [9.104, 7.371, 12.64], [3.812, 0.922, 11.74], [9.257, 9.793, 10.706], [3.097, 2.569, 7.781], [2.08, 8.963, 5.585], [1.762, 10.338, 6.415], [2.645, 7.499, 6.066], [8.332, 1.097, 7.065], [2.472, 10.2, 7.859], [7.482, 9.965, 5.245], [10.321, 6.966, 8.115], [2.434, 8.841, 10.022], [4.007, 6.961, 5.377], [0.474, 5.741, 9.047], [2.803, 10.236, 12.219], [2.395, 1.121, 5.66], [9.356, 10.072, 9.086], [4.246, 3.635, 9.879], [0.201, 0.15, 6.745], [9.241, 6.435, 6.993], [7.943, 5.784, 7.685], [10.473, 3.036, 9.898], [3.154, 8.936, 8.593], [0.302, 10.084, 11.224], [3.061, 2.639, 9.399], [5.884, 4.93, 5.092], [5.618, 4.244, 21.891], [5.621, 7.745, 21.885], [8.146, 0.751, 22.085], [0.598, 7.81, 19.802], [8.143, 7.749, 22.082], [4.362, 0.744, 23.469], [5.096, 0.886, 19.956], [9.612, 4.247, 23.48], [2.892, 7.741, 22.076], [1.535, 7.586, 18.035], [1.593, 9.522, 20.313], [0.371, 0.757, 21.887], [1.075, 2.54, 20.117], [6.527, 2.214, 16.065], [4.363, 4.242, 23.474], [5.851, 0.269, 16.374], [7.83, 5.78, 18.375], [5.652, 2.496, 23.848], [8.897, 8.27, 11.236], [0.367, 4.245, 21.897], [9.612, 7.748, 23.469], [4.925, 3.416, 16.36], [0.381, 4.359, 19.591], [3.212, 2.49, 23.903], [6.806, 6.459, 16.498], [9.019, 5.354, 16.473], [0.403, 9.499, 23.831], [8.999, 0.997, 19.178], [1.78, 9.495, 22.364], [0.37, 7.743, 21.887], [2.896, 0.748, 22.078], [3.213, 9.492, 23.889], [6.857, 5.591, 20.185], [8.023, 9.531, 18.518], [5.301, 4.17, 19.747], [2.034, 1.42, 14.885], [8.462, 6.002, 23.902], [9.615, 0.748, 23.472], [5.622, 0.755, 21.889], [1.776, 2.495, 22.377], [4.617, 7.081, 14.091], [5.651, 9.496, 23.836], [1.624, 5.954, 20.234], [7.028, 5.997, 22.374], [0.428, 0.612, 19.692], [8.143, 4.248, 22.094], [4.094, 2.552, 19.992], [3.213, 5.997, 23.9], [5.486, 8.065, 19.722], [7.03, 9.499, 22.372], [3.793, 6.904, 16.609], [5.878, 8.975, 17.56], [5.5, 7.796, 15.916], [4.251, 9.576, 19.72], [4.36, 7.742, 23.464], [1.775, 5.992, 22.376], [8.464, 9.498, 23.9], [2.929, 5.989, 18.155], [0.402, 5.999, 23.848], [7.028, 2.498, 22.379], [6.205, 0.837, 18.312], [6.681, 2.565, 20.192], [6.836, 9.647, 20.272], [9.746, 9.213, 19.45], [6.444, 4.142, 17.94], [7.375, 7.64, 18.904], [1.176, 6.488, 15.291], [9.024, 3.989, 18.948], [8.464, 2.497, 23.908], [5.651, 5.996, 23.841], [0.404, 2.494, 23.851], [2.892, 4.244, 22.091], [4.156, 1.53, 16.64], [7.866, 6.545, 13.303], [9.76, 6.414, 18.968], [9.786, 2.444, 13.256], [5.783, 4.63, 14.882], [7.871, 2.356, 18.076], [8.05, 0.227, 16.815], [3.495, 2.176, 12.72], [1.334, 0.67, 17.961], [10.496, 6.717, 16.857], [4.388, 6.312, 19.527], [4.319, 5.208, 13.49], [1.205, 4.896, 17.841], [2.488, 5.688, 12.672], [8.807, 9.636, 15.178], [2.469, 7.947, 14.687], [7.725, 5.285, 14.856], [9.233, 8.359, 16.8], [6.753, 9.346, 15.036], [2.456, 0.297, 16.417], [9.563, 8.394, 13.787], [4.069, 9.548, 15.7], [3.429, 3.715, 14.758], [3.967, 4.253, 17.92]]}, "structure_after_r2SCAN": {"cell_angstrom": [10.5, 10.5, 29.0], "elements": "Si Si O O O O O Si O O Si O O O Si O O O Si O O Si Si O O O O Si O O O O Si O Si O Si O Si O O O O O Si O Si Si Si O O Si Si O O O O O O Si O O O O O Si O Si Si O Si O O O O Hf O Hf Hf Hf O O O O O O Hf Hf Hf O O O Hf Hf Hf O O O O O Hf O O O O Hf Hf O O Hf O Hf O O O Hf Hf O O O Hf Hf O O Hf O Hf Hf O Hf O Hf O O O O O O O O O O O O O O O Zr O Ce O O O Zr O Zr O O Zr Ce Zr O O Zr O O O O", "tags": "000111010100000011001001000110110001111011011111100000000101101100010110222122122112112112122112112122221111222212121212121111222122111111112222111111111111111111111111", "positions_angstrom": [[7.484, 8.54, 6.056], [7.099, 0.85, 6.045], [1.597, 6.34, 5.714], [5.412, 0.409, 11.8], [9.717, 0.99, 14.096], [8.142, 0.28, 11.378], [4.735, 9.194, 8.723], [1.756, 9.439, 11.343], [6.748, 2.186, 5.178], [9.825, 2.561, 11.246], [2.865, 2.581, 6.181], [6.34, 3.605, 7.289], [8.898, 7.745, 6.103], [1.711, 3.65, 5.745], [1.023, 4.974, 6.356], [5.766, 0.5, 6.945], [1.329, 3.534, 13.143], [8.77, 3.906, 14.08], [5.43, 6.338, 5.82], [4.28, 2.982, 5.541], [6.562, 2.508, 10.882], [6.027, 9.98, 8.195], [9.657, 0.68, 7.875], [9.993, 4.598, 9.632], [5.428, 6.012, 7.435], [2.886, 7.628, 7.671], [1.308, 4.886, 7.958], [2.64, 2.907, 13.806], [1.382, 6.332, 10.254], [9.919, 5.189, 6.164], [6.585, 0.342, 9.405], [1.472, 9.693, 15.398], [6.574, 5.019, 8.072], [10.076, 2.051, 8.669], [5.82, 3.424, 5.748], [1.632, 3.046, 9.973], [6.7, 0.891, 10.904], [5.495, 4.69, 11.964], [1.374, 6.514, 11.87], [6.456, 7.503, 5.39], [3.496, 1.247, 10.166], [10.348, 6.277, 12.368], [7.07, 8.876, 7.604], [1.575, 8.119, 12.261], [5.703, 3.868, 10.613], [6.566, 4.824, 9.642], [9.201, 7.454, 12.579], [3.874, 0.947, 11.724], [9.308, 9.838, 10.673], [3.097, 2.569, 7.781], [2.08, 8.963, 5.585], [1.762, 10.338, 6.415], [2.645, 7.499, 6.066], [8.332, 1.097, 7.065], [2.472, 10.2, 7.859], [7.482, 9.965, 5.245], [10.321, 6.966, 8.115], [2.465, 8.869, 10.029], [4.007, 6.961, 5.377], [0.484, 5.755, 9.049], [2.826, 10.293, 12.228], [2.395, 1.121, 5.66], [9.363, 10.065, 9.053], [4.268, 3.648, 9.878], [0.201, 0.15, 6.745], [9.241, 6.435, 6.993], [7.943, 5.784, 7.685], [10.495, 3.048, 9.878], [3.154, 8.936, 8.593], [0.347, 10.2, 11.155], [3.086, 2.646, 9.398], [5.884, 4.93, 5.092], [5.812, 4.679, 21.7], [5.814, 8.18, 21.693], [8.34, 1.186, 21.894], [0.801, 8.241, 19.604], [8.337, 8.184, 21.891], [4.556, 1.179, 23.277], [5.324, 1.281, 19.757], [9.805, 4.682, 23.289], [3.086, 8.176, 21.884], [1.742, 7.994, 17.836], [1.791, 9.949, 20.117], [0.565, 1.192, 21.696], [1.27, 2.968, 19.92], [6.682, 2.581, 15.882], [4.557, 4.677, 23.282], [6.05, 0.622, 16.188], [8.039, 6.212, 18.218], [5.846, 2.931, 23.657], [9.025, 8.294, 11.153], [0.561, 4.68, 21.706], [9.806, 8.183, 23.278], [5.066, 3.743, 16.234], [0.566, 4.79, 19.432], [3.406, 2.925, 23.712], [7.03, 6.842, 16.36], [9.225, 5.687, 16.34], [0.597, 9.934, 23.64], [9.197, 1.407, 18.968], [1.974, 9.93, 22.173], [0.564, 8.178, 21.695], [3.09, 1.182, 21.886], [3.407, 9.927, 23.698], [7.052, 6.004, 19.996], [8.226, 9.954, 18.354], [5.5, 4.572, 19.568], [2.084, 1.831, 14.837], [8.656, 6.438, 23.71], [9.809, 1.183, 23.28], [5.816, 1.19, 21.698], [1.97, 2.93, 22.186], [4.795, 7.45, 13.899], [5.845, 9.93, 23.644], [1.836, 6.386, 20.038], [7.222, 6.432, 22.182], [0.608, 1.032, 19.531], [8.337, 4.683, 21.903], [4.318, 2.948, 19.788], [3.407, 6.432, 23.708], [5.684, 8.486, 19.522], [7.224, 9.934, 22.181], [3.995, 7.279, 16.414], [6.037, 9.337, 17.374], [5.724, 8.145, 15.725], [4.447, 10.002, 19.501], [4.554, 8.177, 23.272], [1.969, 6.427, 22.185], [8.658, 9.933, 23.709], [3.13, 6.402, 17.984], [0.596, 6.434, 23.656], [7.222, 2.933, 22.188], [6.457, 1.209, 18.116], [6.893, 2.985, 19.99], [7.012, 10.091, 20.08], [9.93, 9.639, 19.316], [6.626, 4.526, 17.744], [7.584, 8.069, 18.756], [1.413, 6.838, 15.113], [9.218, 4.398, 18.791], [8.658, 2.932, 23.716], [5.845, 6.431, 23.649], [0.598, 2.929, 23.659], [3.086, 4.678, 21.9], [4.332, 1.844, 16.516], [7.916, 6.66, 13.178], [9.965, 6.817, 18.81], [10.013, 2.688, 13.217], [5.902, 5.007, 14.824], [8.07, 2.776, 17.883], [8.244, 0.564, 16.598], [3.646, 2.229, 12.681], [1.497, 1.045, 17.794], [10.732, 7.029, 16.677], [4.594, 6.736, 19.335], [4.497, 5.537, 13.389], [1.388, 5.313, 17.664], [2.67, 5.882, 12.564], [9.017, 9.887, 15.048], [2.706, 8.342, 14.524], [7.882, 5.496, 14.801], [9.471, 8.689, 16.672], [6.944, 9.663, 14.861], [2.626, 0.642, 16.282], [9.622, 8.507, 13.709], [4.253, 9.91, 15.491], [3.619, 3.988, 14.581], [4.134, 4.649, 17.76]]}, "run_times": ["melt and quench of 2 cells with the learned potential PET-MAD, 64 runs (168 atoms): 2,177 to 7,781 s each on 4 vCPUs (AMD EPYC, Intel Xeon).", "r²SCAN relaxation, 128 runs (168 atoms): 385 to 3,536 s each on 16 vCPUs (AMD EPYC, Intel Xeon).", "HSE06 single point, 4 runs (168 atoms): 550 to 2,776 s each on 16 vCPUs (AMD EPYC, Intel Xeon)."]}